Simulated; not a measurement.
{"material": "amorphous Si₅₀B₄₅P₅ oxide", "nominal_atomic_percent": {"B": 16.07, "O": 64.29, "P": 1.79, "Si": 17.86}, "how_its_cells_were_made": "The learned potential PET-MAD-S 1.6 cooled 6 melts of about 101 atoms (starting temperature 4000 to 4500 K) at 110 to 120 K/ps, with its pressure corrected to DFT's, to 45% of their starting temperature, and then to 300 K in a few ps. VASP, in r²SCAN+rVV10 without spin, then relaxed each glass's atoms and volume at 0 K. Springs kept the hot anions from pairing. So fast a quench leaves more disorder than a real glass has, and the composition may really crystallise or unmix.", "caution": "Some of these results are doubtful; see the notes after them.", "cell": "Number 6 of 6. One cell's values scatter about the glass's.", "atoms_in_the_cell": {"B": 16, "O": 65, "P": 2, "Si": 18}, "structure": {"method": "A learned potential's quench, last relaxed in r²SCAN+rVV10 by our DFT code.", "cubic_cell_side_angstrom": 11.404, "positions_angstrom": {"B": [[5.91, 8.32, 2.37], [1.54, 7.83, 0.28], [7.49, 0.07, 5.64], [9.26, 10.83, 9.06], [2.72, 6.29, 6.52], [10.04, 9.03, 5.18], [4.52, 1.41, 2.21], [3.39, 6.53, 10.85], [2.75, 4.04, 6.19], [8.27, 1.06, 2.0], [4.37, 4.48, 0.12], [7.69, 0.96, 7.84], [1.77, 1.96, 6.44], [1.01, 3.39, 4.7], [0.45, 10.34, 8.95], [8.06, 6.95, 11.1]], "O": [[3.87, 2.11, 2.96], [4.08, 10.02, 10.78], [7.09, 8.85, 2.79], [5.95, 9.49, 9.09], [8.92, 2.0, 2.76], [2.34, 8.77, 0.87], [4.88, 4.87, 3.91], [7.6, 1.44, 0.86], [4.93, 2.98, 8.56], [0.01, 8.99, 5.27], [7.67, 5.84, 10.39], [9.12, 3.52, 5.02], [2.99, 1.77, 9.73], [0.75, 9.15, 8.33], [1.48, 11.06, 9.52], [10.65, 6.85, 8.12], [6.86, 10.53, 11.34], [9.64, 5.55, 3.47], [11.17, 5.32, 1.44], [7.29, 8.07, 11.0], [8.22, 11.17, 2.43], [8.6, 9.71, 9.48], [3.73, 5.24, 10.58], [5.2, 0.6, 1.44], [9.38, 9.46, 4.08], [2.06, 6.87, 10.84], [7.07, 10.51, 4.78], [2.86, 2.77, 6.65], [4.34, 7.44, 11.22], [1.66, 0.94, 7.35], [3.15, 6.51, 2.69], [2.93, 6.78, 5.26], [9.52, 5.98, 6.01], [1.99, 8.66, 3.81], [3.91, 11.22, 8.4], [6.75, 4.76, 8.16], [7.22, 0.0, 6.96], [10.61, 10.84, 8.99], [3.45, 8.73, 8.51], [0.84, 2.25, 5.46], [0.43, 4.55, 8.18], [4.62, 3.18, 11.26], [5.67, 1.15, 10.29], [8.29, 1.09, 5.18], [0.72, 6.38, 3.68], [0.21, 3.76, 3.64], [1.98, 7.01, 7.41], [9.18, 6.91, 0.46], [9.39, 8.58, 6.31], [1.98, 4.29, 5.07], [9.35, 4.79, 8.66], [6.81, 2.93, 3.91], [3.25, 5.09, 6.89], [5.66, 3.63, 6.11], [10.96, 5.7, 10.29], [5.75, 6.99, 2.61], [7.27, 5.35, 4.81], [4.76, 4.95, 1.32], [8.08, 7.0, 8.01], [2.25, 9.39, 6.19], [7.3, 2.25, 7.75], [8.59, 0.6, 8.79], [4.93, 9.08, 1.76], [0.21, 7.76, 0.52], [1.37, 11.03, 4.45]], "P": [[1.4, 9.65, 4.88], [10.81, 5.4, 8.77]], "Si": [[8.87, 5.12, 4.82], [4.63, 5.83, 2.64], [9.41, 7.17, 7.09], [3.93, 8.86, 0.51], [6.34, 0.61, 0.25], [2.5, 0.61, 8.71], [8.32, 2.37, 4.22], [2.17, 7.03, 3.87], [6.15, 3.37, 7.62], [7.94, 10.0, 3.51], [4.38, 9.88, 9.18], [7.16, 9.45, 10.19], [10.72, 6.41, 0.33], [11.18, 5.22, 3.06], [2.1, 8.6, 7.63], [7.92, 5.59, 8.82], [6.12, 4.19, 4.67], [4.52, 2.27, 9.93]]}}, "density": {"method": "The volume that VASP's r²SCAN+rVV10 gave after the learned potential's quench.", "known_error": "It was 4% from the measured density (root mean square) in 45 oxide glasses and dense films.", "g_per_cm3": 1.99}, "thermal_conductivity": {"method": "Calculated by the harmonic theory of Allen and Feldman, in r²SCAN+rVV10 without spin, by our plane-wave PAW DFT code. That relaxed the cell's atoms again at its volume, to 0.003 eV/Å, and found its force constants by perturbation theory, at 500 eV and Γ. They were interpolated to 4×4×4 wavevectors, with the long-ranged forces of the Born charges. A mode's diffusivity sums its couplings to the others by the heat flux, and we gave that sum's delta function a Gaussian's standard deviation of 1.7 meV, which is four spacings of the lower half of the modes. The modes have Bose–Einstein statistics, and the structure is frozen at every temperature. Anharmonicity, the long free paths of sound waves, any electrons' heat and a film's interfaces are left out.", "known_error": "It usually reads low, and it failed its check on films. For about 55 bulk oxide glasses at room temperature, it gave a median 0.8 of the measured value, and 0.65 to 1.1 for eight in ten. About a quarter of those were measured as diffusivities, which we multiplied by our own heat capacities. For 19 oxide and nitride films the median was 0.8 too, but that range was 0.5 to 1.6, and it predicted the changes between one laboratory's films no better than assuming none. In–Zn and In–Ga–Zn oxides read 0.45 to 0.75, and no oxide of Hf or Zr could be checked. Other temperatures are nearly unchecked, and the cold values can be much lower still, as Si₃N₄'s was at 100 K.", "at_300_k_w_per_m_k": 0.638, "along_x_y_and_z_at_300_k_w_per_m_k": [0.639, 0.603, 0.674], "by_temperature_w_per_m_k": {"100 K": 0.316, "150 K": 0.435, "200 K": 0.521, "250 K": 0.587, "300 K": 0.638, "400 K": 0.713, "500 K": 0.764, "600 K": 0.8}}, "dielectric_response": {"method": "Perturbation theory in r²SCAN+rVV10 by our DFT code, on a shifted 2×2×2 mesh, with the ions' part from the harmonic modes at Γ. One soft mode can dominate that part in a cell.", "known_error": "These weren't themselves checked against measurements. In 356 oxide cells both constants were a median 2% above those of a method in VASP, whose static constant erred by about 25% against measured oxides. That one was 1.6 to 1.8 times too high for five of nine films with much La or Zr, and only 0.4 to 0.6 of the four highest measured constants, those of Nb₂O₅, SrTa₂O₆, LaLuO₃ and a bismuth borate.", "electronic_dielectric_constant": 2.08, "static_dielectric_constant": 3.48, "mean_born_charges_e": {"B": 2.16, "O": -1.52, "P": 3.28, "Si": 3.21}}, "notes_on_the_results": {"caution": ["In this cell, as last relaxed in r²SCAN+rVV10 by our DFT code, boron has only two neighbours within 2 Å at 1 of 16 sites. The learned potential's fast quench often leaves such atoms, which a real glass needn't have. In r²SCAN+rVV10, cells with them typically have a harmonic mode at 1,800 to 2,100 cm⁻¹, which cells without them lack."]}, "run_times": ["r²SCAN+rVV10 relaxation, perturbation theory with a field and Allen–Feldman sums in our DFT code (101 atoms): 409 s on 16 vCPUs (AMD EPYC)."]}